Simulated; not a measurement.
{"formula": "Cu3Al", "space_group": "Fm-3m", "property": "surface energy and work function", "of": {"face": "(1 0 0)", "terminations": ["2 Cu, with CuAl at 1.45 Å beneath it as cut", "CuAl, with 2 Cu at 1.45 Å beneath it as cut"]}, "method": {"name": "r²SCAN on a slab", "program": "dft", "known_error": "In our r²SCAN tests, work functions were 0.2 eV too low on average and up to 0.7 (37 faces of 16 crystals), and five elements' mean surface energies within 21% of measurement; compounds' are untested."}, "notes": ["The surface stress is rough: in our test on one face of a metal, it went from 0.8 to 1.9 N/m with the mesh and the thickness.", "The cut breaks 35.9 Cu–Al (2.50 to 2.89 Å) and 35.9 Cu–Cu (2.50 to 2.89 Å) bonds per nm², for the two new faces together.", "The slab's two sides differ, so its energy and stress are their means, and any pair of numbers is in the order of the terminations.", "The slab is bare and stoichiometric. A learned potential (PET-OMat) chose its cut and starting positions, from which r²SCAN relaxed it, with its middle held. A reconstruction may have been missed, and no other thickness was tried.", "The remaining notes are on the crystal's structure and ground state.", "A real form can lie above another if it is made at high pressure or temperature. DFT can also misrank two forms, as r²SCAN puts rutile above anatase, and hcp Co above bcc."], "values": {"mean_surface_energy_J_per_m2": 1.85, "work_function_eV": [4.34, 4.06], "mean_tensile_surface_stress_averaged_over_directions_N_per_m": 2.3, "outer_atoms_move_out_from_slab_middle_A": [{"Cu": -0.06}, {"Cu": -0.06, "Al": -0.06}]}, "structure": {"cell": {"a": 5.781}, "sites": [["Cu", "4a", 0, 0, 0], ["Cu", "8c", 0.25, 0.25, 0.25], ["Al", "4b", 0.5, 0.5, 0.5]], "relaxed_in": "r²SCAN", "starting_structure": "a calculated one from the Materials Project", "slab": {"atoms": 20, "thickness_A": 14.5, "surface_cell": {"a": 4.09, "b": 4.09, "gamma": 90.0}}}, "ground_state": {"method": "r²SCAN", "program": "dft", "energy_above_hull_meV_per_atom": 17, "magnetic_order": "none"}, "notes_on_the_results": {"notes": ["Another cut of this face gives 1.85 J/m².", "The remaining notes are on the crystal's structure and ground state.", "The crystal lies 17 meV per atom above another structure of this formula, one from the Materials Project in space group Pmmn."]}, "run_times": {"this_property": ["The learned potential PET-OMat, first guess at the structure, which DFT may not use (4 atoms): 6 s on 4 vCPUs (Intel Xeon).", "The learned potential PET-OMat, screening and relaxations of candidate slabs, 3 runs (at most 112 atoms): from 27 s (1 face) to 2.1 min (7 faces) on 16 vCPUs, summing to 3.1 min.", "r²SCAN relaxation in a fixed cell, 5 runs (cell with vacuum): from 32 s (20 atoms, 81 k-points, 4 steps) to 2.9 min (40 atoms, 54 k-points, 4 steps) on 16 vCPUs (AMD EPYC), summing to 8.2 min.", "r²SCAN single point, 7 runs: from 26 s (8 atoms, 2,240 k-points) to 80 s (40 atoms, 112 k-points, cell with vacuum) on 16 vCPUs, summing to 5.4 min.", "r²SCAN single point, 3 runs (4 atoms): from 32 s (3,920 k-points) to 62 s (4,480 k-points) on 4 vCPUs (AMD EPYC), summing to 2.1 min.", "Together these used 4.6 vCPU-hours.", "These runs were for 5 cuts of its faces together."]}}